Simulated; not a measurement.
{"formula": "Ba2LaMoO6", "space_group": "P2_1/c", "property": "band gap", "method": {"name": "HSE06, without phonons or spin–orbit coupling", "program": "dft", "known_error": "In our one test on a magnet of a 4d or 5d metal HSE06's gap was about 2 eV wider than the measured one, and in 44 magnetic insulators of 3d metals it missed by 0.7 eV on average."}, "notes": ["Those differ slightly, which adds to the error of any difference between the runs, and can by itself fail a check.", "The least direct gap is taken within one spin.", "HSE06's band edges were sought on its k-mesh, at points where the ground state's bands lie at or near their edges, and where its own levels pointed to a narrower gap. So a place that symmetry doesn't fix is usually taken from those bands, and is only rough.", "An atomic sphere holds only a third to three quarters of a 4d or 5d ion's spin.", "Coordinates of k are in the reciprocal axes of the conventional cell.", "The remaining notes are on the crystal's structure and ground state.", "The gap in r²SCAN+U may be too narrow, but a U on Mo or W can also open a gap in a crystal that is really a metal.", "r²SCAN+U can choose the wrong magnetic order, or give one to a crystal that really has none.", "A U can give moments to a compound with one d electron that really has none, as it does the metal SrVO₃, and VO₂, whose ions really pair."], "caution": "Some of these results are doubtful; see the notes after them.", "values": {"band_gap_eV": 1.24, "gap_type": "indirect", "valence_top_at": "zone-boundary point k = (0, 0.5, 0.5)", "conduction_bottom_at": "Γ", "least_direct_gap_eV": 1.32, "least_direct_gap_at": "near k = (0.01, 0, 0.33)", "sizes_of_the_largest_moments_within_atomic_spheres_μB": {"Mo": 0.51}}, "structure": {"cell": {"a": 6.107, "b": 6.054, "c": 10.586, "beta": 125.17}, "sites": [["Ba", "4e", 0.2518, 0.0155, 0.7494], ["La", "2a", 0, 0, 0], ["Mo", "2d", 0.5, 0, 0.5], ["O", "4e", 0.2113, 0.0076, 0.2703], ["O", "4e", 0.2775, 0.7065, 0.032], ["O", "4e", 0.3361, 0.246, 0.5307]], "relaxed_in": "r²SCAN+U (U = 2.7 eV on Mo)", "starting_structure": "a calculated one from the Alexandria database"}, "ground_state": {"method": "r²SCAN+U", "program": "dft", "energy_above_hull_meV_per_atom": 19, "band_gap_eV": 0.94, "magnetic_order": "ferromagnetic"}, "notes_on_the_results": {"notes": ["Both edges belong to the majority spin.", "HSE06 can hold up moments and open a false gap in a compound of a 4d or 5d metal that is really a metal, as many ruthenates and molybdates are."]}, "run_times": {"this_property": ["HSE06 single point with band energies (20 atoms, 24 k-points, bands at 6 k-points, spin-polarised): 70 s on 16 vCPUs (AMD EPYC).", "PBEsol+U single point, 2 runs (20 atoms, 8 k-points, spin-polarised): 17 to 19 s each on 4 vCPUs (AMD EPYC).", "PBEsol+U search for the lowest filling of the orbitals (20 atoms, 8 k-points, spin-polarised, light settings): 3.4 min on 4 vCPUs (AMD EPYC).", "HSE06 single point with band energies (20 atoms, 24 k-points, bands at 6 k-points, spin-polarised): 8.3 min on 16 vCPUs (AMD EPYC).", "Together these used 2.8 vCPU-hours."]}}